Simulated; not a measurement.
{"formula": "In3GaAs4", "space_group": "P-43m", "property": "pair of antisites", "of": {"defect": "Ga and In on each other's sites", "charge": 0}, "method": {"name": "r²SCAN+rVV10 supercell, relaxed in a fixed cell", "program": "dft", "known_error": "It wasn't checked against measurement; in seven tests a larger cell changed it by up to 0.34 eV, and may change it by more where the two atoms aren't neighbours or leave their sites."}, "notes": ["Two nearby atoms of unlike elements, from among As, Ga and In, were exchanged in a supercell of 64 atoms that repeats every 11.9 Å, and all atoms were relaxed in the fixed cell.", "Only the neutral defect was calculated, though in a crystal with a gap a charged one may cost less."], "caution": "Some of these results are doubtful; see the notes after them.", "structure": {"cell": {"a": 5.973}, "sites": [["In", "3c", 0, 0.5, 0.5], ["Ga", "1a", 0, 0, 0], ["As", "4e", 0.2395, 0.2395, 0.2395]], "relaxed_in": "r²SCAN+rVV10", "starting_structure": "an ordered model of a disordered alloy, made by putting other elements into a structure from the Materials Project or the Crystallography Open Database and relaxing it with the learned potential PET-OMat"}, "values": {"energy_to_exchange_two_nearby_atoms_eV": -0.06}, "ground_state": {"method": "r²SCAN+rVV10", "program": "dft", "energy_above_hull_meV_per_atom": 15, "magnetic_order": "none"}, "notes_on_the_results": {"notes": ["The cheapest pair is Ga–In (4.22 Å), whose exchange takes −0.06 eV. Since that is below zero, the crystal is lower with some atoms exchanged than in this order.", "The mean distance to the atoms that were nearest to each site goes from 2.48 to 2.63 Å with In on Ga's site (4 As) and from 2.62 to 2.47 Å with Ga on In's site (4 As).", "The crystal's gap in r²SCAN+rVV10 is 0.26 eV, and the swap leaves no level deep in it, and no free electrons or holes.", "A learned potential (PET-OMat) gave DFT its first guess, and found no other low minimum by pushing the atoms around this pair, leaving aside any in which it goes back. Further pairs were relaxed only with that potential, which puts As–Ga (2.48 Å) and As–In (2.62 Å) higher, though it can misrank them.", "The remaining notes are on the crystal's structure and ground state.", "In r²SCAN+rVV10, a gap as narrow as this crystal's is often half the real one, or less."]}, "run_times": {"this_property": ["The learned potential PET-OMat, relaxations of a supercell with an antisite pair (64 atoms, 3 defect positions): 28 s on 16 vCPUs (AMD EPYC).", "r²SCAN+rVV10 relaxation in a fixed cell, 2 runs (64 atoms, 2×2×2 k-mesh, 4 steps): 48 to 61 s each on 16 vCPUs (AMD EPYC).", "r²SCAN+rVV10 single point, 3 runs (64 atoms): from 61 s (2×2×2 k-mesh, spin-polarised) to 2.2 min (32 k-points) on 16 vCPUs (AMD EPYC), summing to 4.3 min.", "r²SCAN+rVV10 single point (8 atoms, 4×4×4 k-mesh): 9 s on 4 vCPUs (AMD EPYC).", "Together these used 1.8 vCPU-hours.", "Its runs, timed or not, include those on the perfect crystal."]}}